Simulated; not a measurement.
{"formula": "TmAgTe2", "space_group": "P-42_1m", "property": "lattice thermal conductivity", "of": {"temperature_K": 300}, "method": {"name": "the phonons' Boltzmann equation with three-phonon, four-phonon and isotope scattering, and wave-like tunnelling between branches, on forces from r²SCAN+rVV10", "program": "Our DFT code, phono3py 4.13 and FourPhonon 1.3, with our own scripts for the force constants", "known_error": "In our test of r²SCAN near 300 K on 7 crystals with such strongly damped phonons, it was typically a factor of 1.4 from the measured value, and mostly too low."}, "notes": ["The crystal is taken as perfectly ordered, and any mixing of its elements on one kind of site, as in a solid solution, would usually lower the conductivity, and greatly if their masses differ widely.", "The conductivity is a mean over directions, for the perfect lattice as it is at 0 K, whether or not that survives to this temperature.", "The force constants were fitted to the forces in 140 randomly displaced supercells, with Born charges found by perturbation theory in our DFT code with r²SCAN.", "The strongest bonds set the cubic forces' share, which says little of a loosely held atom.", "The carriers' medians are weighted by the heat that each mode carries, and that of the free path needn't be the product of the other two. These medians follow whichever modes still carry the heat, so more scattering can raise them.", "Branches are counted from the lowest at each wavevector.", "The phonons' mesh has 1,215 wavevectors, and a listed mode's share of the heat is that of all its equivalent wavevectors together. The modes nearest Γ also stand for the longer waves that the mesh misses, so their shares, and those of the lowest frequencies, depend on the mesh.", "Tunnelling between branches is in the conductivity, and is left out of the shares of the heat and of the medians.", "The 4f levels of Tm, which scatter phonons and hold heat in a real crystal, are left out.", "Wavevectors q are in the reciprocal axes of the conventional cell.", "Our tests of these vibrations against measurement had no crystal with a partly filled 4f shell in the core.", "The values leave out spin–orbit coupling.", "The remaining notes are on the crystal's structure and ground state.", "Tm is calculated as trivalent, with its 4f electrons held in the core, so their moment and levels are left out. Its PAW file is pslibrary's, regenerated with an added f projector that was set by agreement with VASP.", "Tm's empty 4f level may really lie below the conduction band, and narrow the gap.", "r²SCAN+rVV10 puts Cu's and Ag's filled d levels too high, so such a compound's gap is typically 0.6 to 1.1 eV too narrow, and can close.", "The ground state's values with spin–orbit coupling are our DFT code's without it, plus the changes that VASP finds in r²SCAN, since our DFT code can't add it with our PAW files that hold 4f electrons in the core."], "caution": "Some of these results are doubtful; see the notes after them.", "values": {"conductivity_W_per_m_K": 1.3, "conductivity_by_axis_W_per_m_K": {"a": 1.3, "b": 1.3, "c": 1.2}, "isotopically_pure_conductivity_W_per_m_K": 1.3, "conductivity_in_100_nm_grains_W_per_m_K": 0.89, "conductivity_by_axis_within_one_100_nm_grain_W_per_m_K": {"a": 0.98, "b": 0.98, "c": 0.72}, "frequency_below_which_heat_is_carried_in_100_nm_grains_cm-1": {"50%": 32, "90%": 89}, "percent_of_heat_by_the_lowest_three_branches_in_100_nm_grains": 59, "lattice_thermal_diffusivity_mm2_per_s": 0.89, "isochoric_heat_capacity_MJ_per_m3_K": 1.43, "heat_carriers": {"median_free_path_nm": 34, "median_speed_km_per_s": 1.6, "median_lifetime_ps": 20, "percent_of_heat_capacity_that_carries_half_the_heat": 0.54}, "frequency_below_which_heat_is_carried_cm-1": {"50%": 23, "90%": 70}, "percent_of_heat_by_frequency_cm-1": {"0 to 10": 8, "10 to 20": 34, "20 to 30": 22, "30 to 40": 9, "40 to 50": 7, "50 to 60": 5, "60 to 70": 5, "70 to 80": 1, "80 to 90": 2, "90 to 100": 2, "over 100": 5}, "percent_of_heat_by_branch": {"1": 29, "2": 19, "3": 24, "4": 2, "5": 5, "6": 5, "7 to 24": 17}, "modes_that_carry_the_most_heat": [{"branch": 3, "at": "q = (0, 0, 1/15)", "equivalent_wavevectors": 2, "frequency_cm-1": 14, "speed_km_per_s": 2.9, "lifetime_ps": 170, "percent_of_heat": 6.6}, {"branch": 3, "at": "q = (1/9, 0, 0)", "equivalent_wavevectors": 4, "frequency_cm-1": 16, "speed_km_per_s": 2.9, "lifetime_ps": 68, "percent_of_heat": 5.9}, {"branch": 3, "at": "q = (1/9, 0, 1/15)", "equivalent_wavevectors": 8, "frequency_cm-1": 23, "speed_km_per_s": 3.0, "lifetime_ps": 34, "percent_of_heat": 5.1}, {"branch": 1, "at": "q = (1/9, 0, 0)", "equivalent_wavevectors": 4, "frequency_cm-1": 10, "speed_km_per_s": 1.9, "lifetime_ps": 99, "percent_of_heat": 3.5}, {"branch": 1, "at": "q = (1/9, 0, 1/15)", "equivalent_wavevectors": 8, "frequency_cm-1": 10, "speed_km_per_s": 1.4, "lifetime_ps": 110, "percent_of_heat": 3.3}, {"branch": 1, "at": "q = (0, 0, 1/15)", "equivalent_wavevectors": 2, "frequency_cm-1": 9, "speed_km_per_s": 1.9, "lifetime_ps": 140, "percent_of_heat": 2.2}, {"branch": 2, "at": "q = (0, 0, 1/15)", "equivalent_wavevectors": 2, "frequency_cm-1": 9, "speed_km_per_s": 1.9, "lifetime_ps": 140, "percent_of_heat": 2.2}, {"branch": 2, "at": "q = (1/9, 1/9, 1/15)", "equivalent_wavevectors": 8, "frequency_cm-1": 14, "speed_km_per_s": 1.5, "lifetime_ps": 56, "percent_of_heat": 2.0}], "heat_capacity_weighted_anharmonic_linewidth_percent_of_frequency": 4.7, "cubic_forces_at_classical_thermal_displacements_percent_of_harmonic": 23, "four_phonon_percent_of_heat_carrying_phonons_scattering": 13, "tunnelling_percent_of_conductivity": 12}, "structure": {"cell": {"a": 7.041, "c": 4.57}, "sites": [["Ag", "2a", 0, 0, 0], ["Tm", "2c", 0, 0.5, 0.1973], ["Te", "4e", 0.2023, 0.7023, 0.7096]], "relaxed_in": "r²SCAN+rVV10", "starting_structure": "a calculated one from the Materials Project"}, "ground_state": {"method": "r²SCAN+rVV10", "program": "our DFT code", "energy_above_hull_meV_per_atom": 0, "magnetic_order_without_4f_moments": "none"}, "notes_on_the_results": {"notes": ["The conductivity would be 14% higher without four-phonon scattering, and unchanged in the relaxation-time approximation.", "Our own correction for the longest sound waves, which phono3py's mesh samples poorly, gives 13% of the conductivity.", "The grains' walls are taken to scatter every phonon. The conductivity in grains includes 0.15 W/(m K) of tunnelling, which was calculated again with the walls' scattering added to the modes' widths. The values by axis within one grain include tunnelling.", "Tunnelling isn't calculated again for the mean values without four-phonon scattering and with one isotope of each element, but is held at 0.15 W/(m K).", "By the fitted force constants, the lowest optical mode at Γ is 38 cm⁻¹, moving the atoms mostly perpendicular to c, with 41% of its kinetic energy on Ag, 30% on Tm and 29% on Te; and the lowest mode of the waves that double the cell, at A, is 31 cm⁻¹, with 45% of its kinetic energy on Te, 33% on Tm and 22% on Ag. Under 40 cm⁻¹ the fit can be off by tens of cm⁻¹, and can hide a weak instability. A mode can be low because its atoms are heavy, so these shares needn't show which atom is held most loosely.", "At 300 K its phonons are strongly damped. Heat then also shifts their frequencies, which is left out, and can change the value by a third or more.", "A separate calculation of its harmonic spectrum, by frozen waves, found no imaginary mode at its own wavevectors."]}, "run_times": {"this_property": ["Drawing of randomly displaced supercells: 2 s on 4 vCPUs (AMD EPYC).", "Our DFT code, r²SCAN+rVV10 single point, 126 runs: from 8 s (32 atoms, 2×2×2 k-mesh) to 33 s (40 atoms, 18 k-points) on 16 vCPUs (AMD EPYC), summing to 32 min.", "Our DFT code, r²SCAN+rVV10 single point, 18 runs (24 atoms): from 15 s to 23 s (both of those: 2×2×2 k-mesh) on 4 vCPUs (AMD EPYC), summing to 5.9 min.", "Our DFT code, r²SCAN DFPT permittivity and Born charges with their ground state (8 atoms, 175 k-points, 1,400-point k-mesh for the field's response in a reduced basis): 2.9 min on 16 vCPUs (AMD EPYC).", "phono3py and FourPhonon, phonon Boltzmann transport with three-phonon scattering and randomly sampled four-phonon processes, after a fit of force constants to given forces (8 atoms, 1,215 three-phonon q-points): 2.5 min on 16 vCPUs (AMD EPYC).", "Together these used 10 vCPU-hours."]}}